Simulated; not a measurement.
{"formula": "Y5As2O10Br", "space_group": "C2/m", "property": "electric field gradients and quadrupole couplings", "method": {"name": "r²SCAN", "program": "dft", "known_error": "In our tests on 74 crystals, 83 quadrupole couplings of various elements lay typically 10% from the measured ones, and within 25% four times in five, though small ones can be far off."}, "notes": ["The gradients are for atoms at rest. Vzz is the tensor's principal value of largest size. A coupling is the size of eQVzz/h, for the isotope's tabulated quadrupole moment Q (Stone, IAEA, INDC(NDS)-0833, 2021). A site's number counts its element's sites in the structure's order.", "The remaining notes are on the crystal's structure and ground state.", "The gap in r²SCAN is typically 20 to 30% too narrow, by our tests."], "caution": "Some of these results are doubtful; see the notes after them.", "structure": {"cell": {"a": 11.992, "b": 5.542, "c": 8.761, "beta": 115.49}, "sites": [["Y", "2a", 0, 0, 0], ["Y", "4i", 0.257, 0, 0.8809], ["Y", "4i", 0.4999, 0, 0.2895], ["As", "4i", 0.2166, 0, 0.3919], ["O", "4i", 0.3668, 0, 0.4064], ["O", "8j", 0.1194, 0.2525, 0.9117], ["O", "8j", 0.1425, 0.238, 0.2409], ["Br", "2c", 0, 0, 0.5]], "relaxed_in": "r²SCAN", "starting_structure": "a guess, made by putting other elements into another crystal's structure, and relaxing or resizing it with learned potentials"}, "values": {"sites": {"Y1": {"Vzz_1e21_V_per_m2": -5.42, "asymmetry": 0.68}, "Y2": {"Vzz_1e21_V_per_m2": 9.73, "asymmetry": 0.1}, "Y3": {"Vzz_1e21_V_per_m2": 6.39, "asymmetry": 0.98}, "As": {"Vzz_1e21_V_per_m2": -25.0, "asymmetry": 0.21, "isotope": "75As", "quadrupole_coupling_size_MHz": 188, "highest_NQR_line_MHz": 94.7}, "O1": {"Vzz_1e21_V_per_m2": 8.34, "asymmetry": 0.22, "isotope": "17O", "quadrupole_coupling_size_MHz": 5.16, "highest_NQR_line_MHz": 1.53}, "O2": {"Vzz_1e21_V_per_m2": 0.93, "asymmetry": 0.49, "isotope": "17O", "quadrupole_coupling_size_MHz": 0.574, "highest_NQR_line_MHz": 0.165}, "O3": {"Vzz_1e21_V_per_m2": 8.66, "asymmetry": 0.09, "isotope": "17O", "quadrupole_coupling_size_MHz": 5.36, "highest_NQR_line_MHz": 1.61}, "Br": {"Vzz_1e21_V_per_m2": 9.96, "asymmetry": 0.26, "Vzz_axis": "at 70° to its shortest bond (to As)", "isotope": "79Br", "quadrupole_coupling_size_MHz": 74.4, "highest_NQR_line_MHz": 37.6}}}, "ground_state": {"method": "r²SCAN", "program": "dft", "energy_above_hull_meV_per_atom": 3, "magnetic_order": "none"}, "notes_on_the_results": {"notes": ["By Löwdin's projections, Br's p orbital along the axis of Vzz holds 1.80 electrons, and the two across it 1.83 each on average. These counts move charge from anions to cations, so they compare only between sites with like neighbours, and to about 0.03 electron. In our tests an imbalance of under 0.2 electron followed the gradient poorly.", "Where the asymmetry is near 1, Vzz's sign and axis say little."]}, "run_times": {"this_property": ["r²SCAN single point with electric field gradients (18 atoms, 192 k-points): 10 s on 16 vCPUs (Intel Xeon).", "r²SCAN single point (18 atoms, 192 k-points): 23 s on 16 vCPUs (Intel Xeon).", "Together these used 8.8 vCPU-minutes."]}}